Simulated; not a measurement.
{"formula": "Mg2SiS4", "space_group": "Pnma", "property": "point defect", "of": {"defect": "interstitial S"}, "method": {"name": "HSE06 supercell at one k-point, with the atoms held where r²SCAN left them after a search in PBEsol, and corrected for its size", "program": "VASP 6.6.1, with our DFT code for the band gap and the permittivities, and pydefect 0.10.1 for the correction", "known_error": "This sort of defect wasn't checked systematically, but donors' levels deeper than 0.1 eV were 0.3 eV from measured ones on average, and anion vacancies' 0.5 eV."}, "notes": ["Charges from +4 to −2 were calculated, in a supercell of 56 atoms whose images lie 9.5 Å apart. There, at one mean-value k-point, away from Γ, VASP relaxed 23 defect structures with PBEsol, and then, with r²SCAN, the best at each charge that the defect held. A relaxation stops, often at its first step in the second functional, once it is predicted to gain under 4 meV more in the first or 8 meV in the second, and that gain is counted. One that runs out of steps may have up to 50 meV left. The size correction (after Kumagai and Oba) uses a static permittivity of 8.5 to 9.5 by axis.", "Only its likeliest places were calculated, so a lower one may have been missed. Only the nearest neighbours are listed, so longer bonds may be left out.", "The remaining notes are on the crystal's structure and ground state.", "The gap in r²SCAN is typically 20 to 30% too narrow, by our tests."], "caution": "Some of these results are doubtful; see the notes after them.", "structure": {"cell": {"a": 12.722, "b": 7.434, "c": 5.926}, "sites": [["Mg", "4a", 0, 0, 0], ["Mg", "4c", 0.2312, 0.25, 0.4927], ["Si", "4c", 0.4105, 0.25, 0.9059], ["S", "4c", 0.065, 0.25, 0.739], ["S", "4c", 0.4078, 0.25, 0.2611], ["S", "8d", 0.1661, 0.5242, 0.2533]], "relaxed_in": "r²SCAN", "starting_structure": "a calculated one from the Materials Project"}, "values": {"host_band_gap_eV": 4.03, "stable_charges": [2, 0, -2], "further_charges_may_be_stable": true, "transition_levels": [{"charges": "+2/0", "above_valence_band_eV": 0.64, "below_conduction_band_eV": 3.39}, {"charges": "0/-2", "above_valence_band_eV": 3.12, "below_conduction_band_eV": 0.9}]}, "ground_state": {"method": "r²SCAN", "program": "our DFT code", "energy_above_hull_meV_per_atom": 0, "magnetic_order": "none"}, "notes_on_the_results": {"notes": ["VASP then ran HSE06 on five of the defect's structures and on the perfect cell, with the atoms held. Those are the states that were stable in r²SCAN or might become so, and the hybrid hasn't tested any other charge. The valence-band top is the perfect cell's highest level, moved by r²SCAN's step from its k-point to the true top, and the gap of 4.0 eV is HSE06's by our DFT code.", "As the Fermi level rises through the gap, the defect's charge goes from +2 to 0, then −2. (+2/0) lies 0.64 eV above the valence-band top and 3.39 eV below the conduction-band bottom. It takes more than one electron at once, but there the charge +1 lies 0.08 eV higher, so near that a negative U isn't shown. (0/−2) lies 3.12 eV above the valence-band top and 0.90 eV below the conduction-band bottom. It takes more than one electron at once (negative U), and there the charge −1 lies 0.49 eV higher.", "Counting from the valence-band top, the study from r²SCAN's energies, in the same gap, has (+2/+1) at 0.57 eV; (+1/0) at 0.72 eV; (0/−2) at 3.16 eV.", "At a charge of −2, it has 1 Si at 2.15 Å and 1 Mg at 2.45 Å. At a charge of 0, it has 1 S at 2.02 Å and 1 Mg at 2.42 Å, and one S atom has moved 1.0 Å away from it. At a charge of +2, it has 2 S at 2.05 to 2.11 Å, and 2 S atoms have moved 0.7 Å off their sites.", "HSE06 often makes so wide a gap too narrow, by a few tenths of an eV or, in the widest, by over 2 eV, so levels may lie further from one edge or both than is given, and one just inside the true gap may be missed."]}, "run_times": {"this_property": ["Our DFT code, r²SCAN single point (28 atoms, 16 k-points): 14 s on 4 vCPUs (AMD EPYC).", "Our DFT code, HSE06 single point (28 atoms, 18 k-points): 57 s on 32 vCPUs (AMD EPYC).", "Our DFT code, r²SCAN single point with band energies (28 atoms, 40 k-points, bands at 4 k-points): 11 s on 16 vCPUs (AMD EPYC).", "Our DFT code, r²SCAN DFPT Γ-point phonons, permittivity and Born charges with their ground state (28 atoms, 16 k-points, further k-points of its own for the field's response): 87 s on 16 vCPUs (AMD EPYC).", "pydefect, finite-size charge corrections, 28 runs: 2 to 3 s each on 4 vCPUs, summing to 59 s.", "Its runs, timed or not, include those on the perfect crystal, and the semilocal search for the defect's structures."]}}